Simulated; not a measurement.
{"formula": "BaNi2Cu", "space_group": "R-3m", "property": "plasma frequency and Fermi velocity", "method": {"name": "r²SCAN", "program": "The DFT code and BoltzTraP2 26.3.1", "known_error": "In our tests on 28 metals, its plasma frequencies missed the measured ones by 13% in the median and were mostly too high, most of all in the magnets Fe and FeSn, at 1.7 and 2.6 times the measured."}, "notes": ["BoltzTraP2 interpolated the bands from 786 irreducible k-points. The sums over the Fermi surface are at 300 K, without spin–orbit coupling. The plasma frequency is Drude's, unscreened. All electrons are taken to have one mean free path λ, which isn't calculated. Correlations that make electrons heavier are left out."], "structure": {"cell": {"a": 4.156, "c": 15.872}, "sites": [["Ba", "3a", 0, 0, 0], ["Ni", "6c", 0, 0, 0.1783], ["Cu", "3b", 0, 0, 0.5]], "relaxed_in": "r²SCAN", "starting_structure": "a calculated one from the Alexandria database"}, "values": {"plasma_frequency_eV": 4.36, "rms_fermi_velocity_1e5_m_per_s": 4.99, "resistivity_times_mean_free_path_1e-16_ohm_m2": 13.5, "lowest_plasma_frequency_eV": 2.04, "highest_plasma_frequency_eV": 5.14, "resistivity_times_mean_free_path_along_best_axis_1e-16_ohm_m2": 9.71, "resistivity_times_mean_free_path_along_worst_axis_1e-16_ohm_m2": 60.5}, "ground_state": {"method": "r²SCAN", "program": "dft", "energy_above_hull_meV_per_atom": 18, "magnetic_order": "none"}, "notes_on_the_results": {"notes": ["The plasma frequency is 5.14 eV in the ab plane and 2.04 along c, with a root mean square of 4.36. On their own k-mesh, these sums have 0.58 states per eV and atom at the Fermi level.", "The resistivity times λ is 9.71 × 10⁻¹⁶ Ω m² in the ab plane and 60.5 along c, with a harmonic mean of 13.5."]}, "run_times": {"this_property": ["r²SCAN single point with band energies, 4 runs (4 atoms, 675 k-points): from 11 s (bands at 133 k-points) to 16 s (bands at 320 k-points) on 4 vCPUs (AMD EPYC), summing to 56 s.", "r²SCAN single point with band energies (4 atoms, 675 k-points, bands at 786 k-points): 9 s on 16 vCPUs (AMD EPYC).", "BoltzTraP2, band interpolation and Boltzmann transport, 3 runs (4 atoms, 3 bands): from 5 s (133 irreducible k-points) to 7 s (786 irreducible k-points) on 4 vCPUs (AMD EPYC), summing to 17 s.", "Together these used 7.3 vCPU-minutes."]}}